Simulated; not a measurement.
{"material": "amorphous SiO₂/largely crystalline HfO₂ with an oxide layer of 75% Tb and 25% Ti", "family": "dipole layers between amorphous silica and largely crystalline hafnia", "design": {"dopant": "Ti", "codopant": "Tb", "share": 75}, "added_cations_1e14_per_cm2": {"Tb": 5.44, "Ti": 1.81}, "method": "Learned potentials made this structure. NEP89 quenched the two films, and PET-MAD relaxed them, and then, with every mass set to 25 u, melted the middle of the stack at 5000 K, held it at 3200 K for 4.5 ps, cooled it to 1400 K in 9 ps and then to 100 K, and relaxed it. r²SCAN in our DFT code at 500 eV (PAW, Γ point, dipole correction) then relaxed it for up to 12 steps, towards 0.12 eV/Å. Atoms tagged 0 stayed where the potentials put them, and those tagged 2 moved as one body. The undoped stacks' and crystalline oxides' values were calculated beforehand in our DFT code, with the same PAW files. A threshold shift is the vacuum step of a blank, which is the same stack with a layer of HfO₂, less this stack's. The learned potential is poor for open 4f shells, so it melted Y in place of Tb, and only the DFT relaxation tells the two apart. There Tb is trivalent, with its 4f electrons held in the core, so their levels are left out of the gap.", "check_against_measurements": "This method missed its check: for six elements, differences between mean shifts were 0.32 V off, where 0.25 was allowed and predicting no change gives 0.44. That supports a large change's direction, and not its size. The other quantities are unchecked. No measured shift was compared for Tb. Measured with Ti alone, in other stacks: about +0.25 V for 1 nm of its oxide (Maeng et al., Applied Physics Letters 96, 082905, 2010).", "limits": "There is no silicon channel, gate metal or fixed charge, and the layer was put at the interface by hand. The potentials have no explicit long-range electrostatics. PET-MAD's energies favour large dipoles more than r²SCAN's do, so it probably exaggerates differences between layers. The slab's free faces can set its gap. The melt's height is fixed by an assumed volume for each oxide, which the added thickness mostly repeats.", "note": "This is one small glass. Its step scatters from glass to glass by 0.6 to 1.2 V, depending on the layer, so only the mean of many is a prediction. A state's shares are as our DFT code divides it among the atoms, and another division would give other shares.", "caution": "Some of these results are doubtful; see the notes after them.", "zero_of_the_shifts": "The blank only adds HfO₂ to HfO₂, which should shift nothing, yet its vacuum step lies 0.26 ± 0.05 V from that of the stack with no layer, for an unknown cause. So the zero of these shifts is unsure by about that much, and those from the blank were mostly more negative than the measured ones. This layer's mean shift is negative from the blank and positive from the stack with no layer, so the calculation doesn't show which way it moves a threshold.", "threshold_shift_of_all_cells_V": {"mean": -0.257, "standard_error": 0.068, "cells": 128, "mean_from_the_stack_with_no_layer": 0.008}, "r2SCAN": {"vacuum_step_hafnia_less_silica_eV": -0.318, "slab_gap_eV": 3.373, "highest_filled_state_shares": {"O": 0.96, "Si": 0.0, "Hf": 0.04, "Ti": 0.0, "Tb": 0.0}, "lowest_empty_state_shares": {"O": 0.2, "Si": 0.01, "Hf": 0.01, "Ti": 0.76, "Tb": 0.01}, "threshold_shift_V": -0.65, "largest_force_left_eV_per_angstrom": 0.072, "dopants": {"Tb": {"effective_coordination_number": 5.61, "oxygen_bond_angstrom": 2.271, "share_of_its_oxygens_on_Si": 0.43, "share_of_its_oxygens_on_Hf": 0.6}, "Ti": {"effective_coordination_number": 3.83, "oxygen_bond_angstrom": 1.821, "share_of_its_oxygens_on_Si": 0.25, "share_of_its_oxygens_on_Hf": 0.38}}, "Si_O_Si_bridges": 41, "oxygens_on_one_Si": 14, "O_O_bonds": 0}, "structure_from_the_learned_potentials": {"cell_angstrom": [10.5, 10.5, 29.0], "elements": "O O O Si O O Si O O Si Si Si O O Si Si O Si O Si O Si Si Si O O Si O Si O O O Si Si O O Si O O Si O O Si O O O O O O O O O O Si O Si Si O O Si O O O O O O O O Si O O O O Hf Hf O O O O O O O O Hf Hf O O Hf O O O Hf O O O O Hf Hf O O O O Hf O Hf O O O Hf O Hf Hf O O O O O Hf Hf Hf O O O Hf Hf O O Hf O Hf O O O Hf O Hf O O O O Hf O Hf O O Ti O Tb O O Ti O O Tb O O O O Tb Tb Tb O O O Tb", "tags": "011011110011110001000010000011011101011110111101000011001110011110001010212112212221211212111111112222111222212212111221122122111222221121122211111111111111111111111", "positions_angstrom": [[9.99, 1.163, 5.208], [6.728, 0.758, 10.793], [3.605, 6.039, 12.108], [6.334, 0.602, 6.997], [10.283, 8.074, 9.125], [7.546, 5.249, 12.252], [8.145, 3.854, 11.701], [0.454, 9.161, 11.34], [8.33, 4.993, 7.7], [7.31, 4.896, 8.964], [0.033, 1.634, 9.068], [4.191, 9.107, 9.396], [8.45, 9.432, 10.32], [0.657, 2.679, 10.104], [10.016, 8.405, 7.588], [2.273, 7.023, 6.818], [2.165, 5.665, 5.92], [7.585, 6.661, 11.463], [5.89, 4.426, 8.284], [10.462, 2.546, 5.997], [2.137, 4.033, 7.989], [7.879, 7.685, 5.774], [3.522, 4.528, 11.645], [8.198, 4.75, 6.083], [9.816, 9.944, 7.087], [5.176, 10.099, 6.445], [4.969, 8.501, 6.667], [7.59, 0.715, 5.979], [6.188, 6.032, 15.436], [7.174, 6.285, 9.879], [8.616, 7.689, 7.212], [4.465, 3.4, 12.235], [0.656, 3.973, 11.05], [9.714, 8.45, 10.574], [2.608, 6.528, 8.343], [7.807, 3.801, 10.082], [9.007, 10.452, 5.762], [1.962, 3.858, 12.055], [3.541, 4.604, 10.017], [7.846, 0.281, 9.704], [4.791, 0.66, 12.313], [3.49, 7.952, 6.223], [2.041, 3.899, 16.316], [9.146, 7.218, 11.436], [8.997, 1.356, 9.508], [6.235, 4.406, 15.331], [8.546, 9.016, 5.011], [9.776, 3.997, 11.859], [6.987, 0.029, 8.362], [0.841, 7.789, 6.867], [8.214, 6.169, 5.24], [1.482, 3.083, 5.636], [2.634, 8.943, 9.79], [5.23, 0.164, 10.86], [6.249, 7.796, 5.929], [5.566, 3.624, 6.885], [2.321, 5.149, 9.129], [6.783, 7.707, 12.386], [0.908, 0.287, 9.266], [2.477, 4.132, 6.404], [10.492, 2.224, 7.579], [7.553, 2.664, 12.602], [5.044, 8.984, 10.827], [4.445, 0.265, 9.42], [0.929, 2.758, 16.416], [5.664, 2.043, 7.197], [4.088, 3.887, 6.257], [4.992, 8.235, 8.256], [1.612, 10.047, 10.544], [6.736, 4.058, 5.836], [0.99, 5.249, 10.083], [9.41, 3.754, 5.653], [3.594, 0.429, 21.976], [1.107, 2.022, 18.353], [2.182, 5.686, 22.46], [10.218, 9.116, 14.9], [5.124, 9.049, 16.531], [8.803, 2.187, 23.94], [8.805, 9.183, 23.941], [2.416, 5.764, 20.256], [1.067, 0.436, 22.175], [6.318, 3.937, 22.176], [0.745, 9.187, 23.987], [6.585, 5.559, 18.627], [10.098, 0.435, 23.568], [2.338, 0.523, 14.624], [4.93, 9.227, 19.288], [2.183, 9.186, 22.461], [5.452, 1.581, 17.064], [8.804, 5.687, 23.943], [10.044, 9.176, 19.405], [9.008, 0.372, 19.828], [2.38, 2.101, 20.218], [1.75, 5.493, 16.505], [7.717, 5.646, 20.351], [7.085, 0.084, 13.885], [6.583, 9.162, 17.942], [6.589, 2.257, 18.708], [8.846, 7.43, 21.983], [3.553, 9.184, 23.934], [8.846, 0.431, 21.984], [0.744, 2.187, 23.988], [1.128, 5.973, 18.565], [10.292, 0.564, 17.843], [9.325, 3.966, 19.924], [6.319, 0.438, 22.175], [3.593, 3.933, 21.977], [1.065, 3.936, 22.173], [4.846, 7.436, 23.562], [3.089, 3.637, 15.078], [7.434, 9.187, 22.468], [2.181, 2.187, 22.46], [2.539, 9.192, 20.385], [5.992, 2.186, 23.989], [5.035, 5.949, 19.786], [2.775, 7.237, 18.213], [7.739, 2.206, 20.385], [4.846, 0.435, 23.561], [10.098, 3.935, 23.567], [3.752, 7.554, 19.893], [5.504, 6.275, 16.942], [1.068, 7.435, 22.174], [6.319, 7.437, 22.177], [4.855, 3.296, 16.155], [4.846, 3.936, 23.561], [5.993, 5.685, 23.989], [7.565, 6.774, 15.199], [10.233, 9.165, 17.161], [7.712, 9.182, 20.379], [7.433, 2.187, 22.467], [3.551, 2.184, 23.931], [3.553, 5.687, 23.932], [0.746, 5.685, 23.987], [10.098, 7.435, 23.566], [10.187, 2.059, 19.904], [8.957, 7.506, 19.847], [3.595, 7.432, 21.976], [2.741, 0.693, 18.071], [10.195, 5.882, 20.074], [8.843, 3.934, 21.984], [7.434, 5.687, 22.469], [5.993, 9.188, 23.988], [3.628, 0.387, 19.86], [2.246, 0.502, 11.632], [3.068, 3.51, 17.585], [6.284, 1.487, 13.29], [10.232, 7.257, 17.888], [3.034, 1.989, 13.103], [0.566, 4.031, 18.689], [1.824, 9.068, 16.389], [1.535, 9.408, 14.617], [7.471, 0.44, 18.45], [4.97, 1.854, 14.6], [3.867, 0.263, 16.259], [7.439, 7.41, 18.444], [2.836, 8.264, 14.103], [5.469, 3.901, 18.13], [5.022, 1.905, 19.869], [3.802, 3.907, 19.738], [3.466, 7.269, 16.14], [4.552, 7.714, 12.745], [4.969, 6.662, 14.566], [7.961, 3.921, 18.42], [8.257, 9.194, 16.656], [8.084, 8.686, 14.486]]}, "structure_after_r2SCAN": {"cell_angstrom": [10.5, 10.5, 29.0], "elements": "O O O Si O O Si O O Si Si Si O O Si Si O Si O Si O Si Si Si O O Si O Si O O O Si Si O O Si O O Si O O Si O O O O O O O O O O Si O Si Si O O Si O O O O O O O O Si O O O O Hf Hf O O O O O O O O Hf Hf O O Hf O O O Hf O O O O Hf Hf O O O O Hf O Hf O O O Hf O Hf Hf O O O O O Hf Hf Hf O O O Hf Hf O O Hf O Hf O O O Hf O Hf O O O O Hf O Hf O O Ti O Tb O O Ti O O Tb O O O O Tb Tb Tb O O O Tb", "tags": "011011110011110001000010000011011101011110111101000011001110011110001010212112212221211212111111112222111222212212111221122122111222221121122211111111111111111111111", "positions_angstrom": [[9.99, 1.163, 5.208], [6.777, 0.725, 10.796], [3.595, 6.037, 12.075], [6.334, 0.602, 6.997], [10.317, 8.06, 9.11], [7.607, 5.232, 12.235], [8.188, 3.831, 11.679], [0.48, 9.188, 11.313], [8.33, 4.993, 7.7], [7.31, 4.896, 8.964], [0.063, 1.625, 9.064], [4.215, 9.111, 9.403], [8.476, 9.391, 10.283], [0.701, 2.664, 10.091], [10.016, 8.405, 7.588], [2.273, 7.023, 6.818], [2.165, 5.665, 5.92], [7.672, 6.641, 11.446], [5.89, 4.426, 8.284], [10.462, 2.546, 5.997], [2.137, 4.033, 7.989], [7.879, 7.685, 5.774], [3.557, 4.521, 11.625], [8.198, 4.75, 6.083], [9.816, 9.944, 7.087], [5.176, 10.099, 6.445], [4.969, 8.501, 6.667], [7.59, 0.715, 5.979], [6.405, 5.935, 15.369], [7.204, 6.281, 9.876], [8.616, 7.689, 7.212], [4.537, 3.419, 12.201], [0.699, 3.95, 11.045], [9.761, 8.442, 10.557], [2.608, 6.528, 8.343], [7.823, 3.791, 10.066], [9.007, 10.452, 5.762], [2.01, 3.832, 12.04], [3.56, 4.595, 9.997], [7.877, 0.254, 9.692], [4.852, 0.65, 12.318], [3.49, 7.952, 6.223], [2.261, 3.865, 16.295], [9.236, 7.178, 11.398], [9.034, 1.327, 9.512], [6.476, 4.305, 15.299], [8.546, 9.016, 5.011], [9.816, 3.966, 11.843], [6.987, 0.029, 8.362], [0.841, 7.789, 6.867], [8.214, 6.169, 5.24], [1.482, 3.083, 5.636], [2.66, 8.944, 9.779], [5.272, 0.151, 10.863], [6.249, 7.796, 5.929], [5.566, 3.624, 6.885], [2.333, 5.147, 9.128], [6.908, 7.71, 12.361], [0.956, 0.287, 9.235], [2.477, 4.132, 6.404], [10.492, 2.224, 7.579], [7.63, 2.621, 12.568], [5.089, 8.973, 10.816], [4.479, 0.265, 9.429], [1.136, 2.737, 16.417], [5.664, 2.043, 7.197], [4.088, 3.887, 6.257], [4.992, 8.235, 8.256], [1.654, 10.061, 10.53], [6.736, 4.058, 5.836], [1.009, 5.235, 10.086], [9.41, 3.754, 5.653], [3.885, 0.408, 21.95], [1.357, 1.981, 18.337], [2.473, 5.665, 22.434], [10.432, 9.064, 14.855], [5.383, 8.983, 16.484], [9.094, 2.166, 23.914], [9.096, 9.162, 23.915], [2.684, 5.754, 20.235], [1.358, 0.415, 22.149], [6.609, 3.916, 22.15], [1.036, 9.166, 23.961], [6.844, 5.525, 18.582], [10.39, 0.414, 23.542], [2.505, 0.484, 14.64], [5.186, 9.213, 19.238], [2.474, 9.164, 22.435], [5.694, 1.537, 17.027], [9.095, 5.666, 23.917], [10.302, 9.133, 19.366], [9.268, 0.344, 19.797], [2.648, 2.07, 20.192], [2.004, 5.462, 16.502], [7.978, 5.62, 20.31], [7.189, 0.021, 13.844], [6.837, 9.139, 17.9], [6.855, 2.221, 18.671], [9.137, 7.409, 21.957], [3.844, 9.162, 23.908], [9.138, 0.41, 21.958], [1.035, 2.166, 23.962], [1.376, 5.956, 18.563], [10.539, 0.52, 17.828], [9.59, 3.938, 19.9], [6.61, 0.417, 22.149], [3.884, 3.912, 21.951], [1.356, 3.915, 22.146], [5.137, 7.415, 23.536], [3.287, 3.597, 15.044], [7.725, 9.166, 22.442], [2.472, 2.166, 22.434], [2.816, 9.17, 20.36], [6.283, 2.165, 23.963], [5.3, 5.933, 19.728], [3.015, 7.225, 18.204], [8.008, 2.179, 20.347], [5.137, 0.414, 23.535], [10.39, 3.914, 23.54], [4.014, 7.532, 19.87], [5.733, 6.189, 16.877], [1.359, 7.414, 22.148], [6.61, 7.416, 22.151], [5.065, 3.254, 16.148], [5.137, 3.914, 23.535], [6.284, 5.664, 23.963], [7.765, 6.706, 15.125], [10.474, 9.121, 17.153], [7.989, 9.158, 20.349], [7.724, 2.166, 22.441], [3.842, 2.163, 23.905], [3.844, 5.666, 23.906], [1.037, 5.664, 23.961], [10.389, 7.414, 23.54], [10.453, 2.026, 19.884], [9.194, 7.469, 19.819], [3.886, 7.41, 21.95], [2.986, 0.651, 18.054], [10.453, 5.864, 20.06], [9.134, 3.913, 21.958], [7.724, 5.666, 22.443], [6.284, 9.167, 23.962], [3.897, 0.362, 19.839], [2.31, 0.509, 11.605], [3.311, 3.457, 17.54], [6.389, 1.43, 13.274], [10.456, 7.214, 17.857], [3.127, 1.983, 13.12], [0.852, 4.004, 18.7], [2.031, 9.01, 16.392], [1.736, 9.359, 14.632], [7.73, 0.407, 18.416], [5.106, 1.792, 14.584], [4.095, 0.2, 16.23], [7.658, 7.388, 18.412], [3.072, 8.244, 14.128], [5.722, 3.86, 18.104], [5.293, 1.87, 19.828], [4.053, 3.88, 19.709], [3.691, 7.187, 16.12], [4.685, 7.642, 12.731], [5.158, 6.508, 14.496], [8.23, 3.891, 18.388], [8.5, 9.156, 16.614], [8.284, 8.653, 14.463]]}, "notes_on_the_results": {"known_limit": "Where our DFT code holds a lanthanide's 4f shell in the core, it uses pslibrary's PAW files with an added f projector. That projector was set by agreement with VASP, so a repeat in VASP isn't wholly independent. "}, "run_times": ["melt and quench of 2 cells with the learned potential PET-MAD, 64 runs (165 atoms): 2,053 to 5,616 s each on 4 vCPUs (AMD EPYC, Intel Xeon).", "r²SCAN relaxation in our DFT code, 128 runs (165 atoms): 130 to 933 s each on 16 vCPUs (AMD EPYC, Intel Xeon).", "HSE06 single point in our DFT code, 4 runs (165 atoms): 661 to 766 s each on 16 vCPUs (AMD EPYC)."]}